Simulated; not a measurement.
{"formula": "Pd2Pt3Al3", "space_group": "Immm", "property": "electric field gradients and quadrupole couplings", "method": {"name": "r²SCAN", "program": "our DFT code", "known_error": "These runs use's own PAW data, which differ from the ground state's."}, "notes": ["The gradients are for atoms at rest. Vzz is the tensor's principal value of largest size. A coupling is the size of eQVzz/h, for the isotope's tabulated quadrupole moment Q (Stone, IAEA, INDC(NDS)-0833, 2021). A site's number counts its element's sites in the structure's order.", "Spin–orbit coupling is left out, which can move the gradients at and beside Pt. In our tests it moved some heavy elements' by next to nothing, and Bi's in Bi₂Se₃ by over half."], "caution": "Some of these results are doubtful; see the notes after them.", "values": {"sites": {"Pd": {"Vzz_1e21_V_per_m2": -4.84, "asymmetry": 0.72, "isotope": "105Pd", "quadrupole_coupling_size_MHz": 77.2, "highest_NQR_line_MHz": 21.4}, "Pt1": {"Vzz_1e21_V_per_m2": 17.7, "asymmetry": 0.3, "Vzz_axis": "along a"}, "Pt2": {"Vzz_1e21_V_per_m2": 18.3, "asymmetry": 0.41, "Vzz_axis": "along a"}, "Al1": {"Vzz_1e21_V_per_m2": 1.56, "asymmetry": 0.34, "isotope": "27Al", "quadrupole_coupling_size_MHz": 5.52, "highest_NQR_line_MHz": 1.62}, "Al2": {"Vzz_1e21_V_per_m2": 0.7, "asymmetry": 0.29, "isotope": "27Al", "quadrupole_coupling_size_MHz": 2.47, "highest_NQR_line_MHz": 0.73}}}, "structure": {"cell": {"a": 3.338, "b": 4.189, "c": 16.593}, "sites": [["Pd", "4i", 0, 0, 0.2395], ["Pt", "2a", 0, 0, 0], ["Pt", "4j", 0.5, 0, 0.3835], ["Al", "2c", 0.5, 0.5, 0], ["Al", "4j", 0.5, 0, 0.1304]], "relaxed_in": "r²SCAN", "starting_structure": "a calculated one from the Alexandria database"}, "ground_state": {"method": "r²SCAN", "program": "our DFT code", "energy_above_hull_meV_per_atom": 80, "magnetic_order": "none"}, "notes_on_the_results": {"notes": ["By Löwdin's projections in our DFT code, Pt1's d orbitals hold 9.07 electrons, and dxy + dx²−y² − (dxz + dyz)/2 − dz² is −0.05, with z along the axis of Vzz; Pt2's d orbitals hold 9.09 electrons, and dxy + dx²−y² − (dxz + dyz)/2 − dz² is −0.01, with z along the axis of Vzz. These counts move charge from anions to cations, so they compare only between sites with like neighbours, and to about 0.03 electron. A positive imbalance makes Vzz more positive, but uneven p orbitals, which aren't counted, often outweigh it.", "The gradient at Pd, Pt1 and Pt2 is what is left of large parts that cancel. In our repeats of gradients over 0.3 × 10²¹ V/m² that passed our other checks, our DFT code's and VASP's sizes differed by over a quarter at 3 of 36 sites of Pd.", "At Pd, Al1 and Al2, a coarser mesh of k-points may change the gradient by up to a quarter, or by 0.04 × 10²¹ V/m² where it is small.", "We haven't compared a gradient at Pt1 and Pt2 with measurement, so the known error doesn't cover it."]}, "run_times": {"this_property": ["Our DFT code, r²SCAN single point with electric field gradients (8 atoms, 3,456 k-points): 77 s on 4 vCPUs (Intel Xeon).", "Our DFT code, r²SCAN single point with electric field gradients on a coarser k-mesh as a check (8 atoms, 1,620 k-points): 18 s on 4 vCPUs (Intel Xeon).", "Our DFT code, r²SCAN single point (8 atoms, 972 k-points): 28 s on 4 vCPUs (AMD EPYC).", "Together these used 8.2 vCPU-minutes."]}}